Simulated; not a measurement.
{"compound": "Ir(C6H10)(C5H5)", "formula": "C11H15Ir", "g_per_mol": 339.5, "ligands_with_charges_guessed_from_their_bond_lengths": {"C6H10": "C=C(C)C(=C)C, bound by 4 C in the start", "C5H5": "c1cc[cH-]c1, bound by 5 C in the start"}, "crystal": "This packing is hypothetical. The start is the measured structure of Co(C6H10)(C5H5) (at 150 K, Hamilton et al., 2016, doi:10.1021/acs.inorgchem.6b01146; COD 4348384), with its Co replaced by Ir. A real crystal of the compound, if there is one, may pack or join in another way, which would probably make it less volatile. As it's used here, it's in P2_1/c and is made of molecules, with 4 C11H15Ir in a primitive cell.", "method": "Plane-wave PAW DFT in VASP 6.6.1, at 520 eV, without spin–orbit coupling. rev-vdW-DF2 relaxed the crystal, with its cell and in its starting symmetry unless a mode at Γ proved clearly unstable, and the free molecule. r²SCAN-D4, r²SCAN+rVV10 and, in all but the dearest crystals, PBE0-D4 are single points on those structures. The compound is taken to stay this crystal and to evaporate whole: melting, other crystal forms, the loss of a ligand and decomposition weren't calculated, so a value doesn't show that it can be sublimed. Each molecule is in a cube that keeps it over 9 Å from its images, with a dipole correction. The crystal's k-mesh is 2×2×2 for its energies, in a primitive cell of 7.8×11.5×10.9 Å, and repeats over at least 10.5 Å for its relaxation. PBE0's exact exchange is cut off at 7 Å in both phases. No larger or smaller molecule was tried in the vapour. Every method shares rev-vdW-DF2's harmonic vibrations. The crystal has no thermal expansion or disorder, which overstates the entropy of sublimation and the pressure. The gas is ideal, with one conformer and any mirror image. Above its melting point the real pressure is the liquid's, which is lower. The vibrations come from finite differences, of 0.015 Å in the gas and 0.015 Å in the crystal, in a cell of 216 atoms at one k-point, with Phonopy and no dipole–dipole correction. Imaginary modes count as real, and none as under 8 cm⁻¹. By our own approximation, each group that can turn has a weak further spring, so that its entropy tends to a free rotor's and doesn't grow without limit.", "known_errors": ["In a check against measurements, rev-vdW-DF2 met our marks for enthalpies and temperatures, but missed our mark for changes between like compounds. They're mostly halides, carbonyls, cyclopentadienyls and β-diketonates, with no amide or alkoxide. Some vibrations, single points and gases' shapes were redone after its first scores.", "On 69 measured crystals the enthalpy's mean error was 13% in rev-vdW-DF2, 13% in r²SCAN-D4, 19% in r²SCAN+rVV10 and 11% in PBE0-D4, with biases of +8%, +3%, +17% and +3%. Part of that is the measurements', as two of one compound differ by 13% on average, in the 39 that have several. In rev-vdW-DF2 the change between 92 like pairs was off by 14 kJ/mol (81% of its mean size), with the right sign in 40 of the 53 changes of 10 kJ/mol or more.", "On 29, the kelvins at which a measured pressure is reached were off by 8%, 12%, 8% and 12%, in that order of methods, and the pressures by a mean 1.0, 1.6, 1.0 and 1.7 powers of ten. For the 16 metal-organics, hypothetical packings included, log10 of the calculated pressure over the measured one averaged +1.2, +1.9, +0.1 and +2.4, and 9 M(acac)3's entropies of sublimation were 12 to 20% too high, which r²SCAN+rVV10's high enthalpies offset.", "Hypothetical packings were off by 24% in 25 enthalpies and 15% in 6 temperatures, in rev-vdW-DF2. The worst temperature, ZrBr4's, was off by -44%.", "A second DFT program, our DFT code, repeated 44 early crystals' static energies on the same structures. It differed by a mean 1.5% in r²SCAN+rVV10, but was always lower in rev-vdW-DF2: by 4 to 7% for compounds with carbon, and by up to 18% for halides.", "In small crystals, 680 eV (six tested) or finer grids (five) moved the static energies by 0.6% at most. Another 3 Å on the least vacuum and the mesh's least repeat (eleven) moved them by up to 0.3%, or 2% in SbI3. A larger cell for the vibrations moved six crystals' entropies by up to 1.6%, and their lowest optical modes by up to 7%, but in 39 whose first cell had forces of over 0.04 eV/Å it moved the entropy by up to 6%, and in 17 of those a low mode by 10 to 58%. ", "For a random 30 early molecules of over 35 atoms, a longer search of the gas's shapes, from another seed, gained at most 0.6 kJ/mol (0.3% of the static energy). "], "spin": {"net_unpaired_electrons": "0", "about": "No other spin of the crystal's own molecule was calculated."}, "sublimation": [{"change": "Ir(C6H10)(C5H5), crystal → Ir(C6H10)(C5H5), gas", "static_energy_kJ_per_mol": {"rev-vdW-DF2": 92.5, "r²SCAN-D4": 86.5, "r²SCAN+rVV10": 96.8, "PBE0-D4": 87.1, "range": "10.3 kJ/mol, 11% of their mean size"}, "enthalpy_at_298_K_kJ_per_mol": {"rev-vdW-DF2": 87.1, "r²SCAN-D4": 81.1, "r²SCAN+rVV10": 91.4, "PBE0-D4": 81.7, "range": "10.3 kJ/mol, 12% of their mean size"}, "entropy_at_298_K_and_1_bar_J_per_mol_K": 201, "zero_point_change_kJ_per_mol": -3.1}], "vapour_pressure_over_the_crystal": {"°C": [25, 75, 125], "log10_Pa": {"r²SCAN-D4": [1.3, 3.3, 4.8], "r²SCAN+rVV10": [-0.5, 1.8, 3.5], "PBE0-D4": [1.2, 3.2, 4.7]}, "K_at_which_it_is_133_Pa_(1_Torr)": {"rev-vdW-DF2": 340, "r²SCAN-D4": 317, "r²SCAN+rVV10": 357, "PBE0-D4": 319, "range": "40 K, 12% of their mean size"}}, "parts_of_the_first_static_energy_kJ_per_mol": {"parting_the_rigid_molecules_in_rev-vdW-DF2": 95.0, "their_relaxing_in_the_gas_in_rev-vdW-DF2": -2.5, "the_D4_term_of_r²SCAN-D4": 55.0, "the_D4_term_of_PBE0-D4": 91.4}, "in_rev-vdW-DF2": {"mean_bonds_Å": {"relaxed_crystal": {"Ir–C": 2.192}, "gas": {"Ir–C": 2.191}}, "crystal": {"density_g_per_cm3": 2.328, "short_contacts_between_molecules_Å": {"C···H": 2.73, "H···H": 2.17, "C···C": 3.54, "Ir···C": 4.03}, "lowest_optical_modes_at_Γ_cm-1": "23 26 28 31 34 40 43 45 45 49 54 55", "space_group": "P2_1/c", "hall_symbol": "-P 2ybc", "cell_Å_and_degrees": [11.539, 7.772, 10.927, 90.0, 98.866, 90.0], "fractional_sites": "Ir 0.7215 0.8286 0.6762; C 0.9821 0.8713 0.8369; C 0.7934 0.1452 0.8653; C 0.8840 0.8597 0.6075; C 0.7249 0.0955 0.6309; C 0.6872 0.5506 0.7061; C 0.6197 0.6056 0.5900; C 0.6468 0.6447 0.8044; C 0.5396 0.7356 0.6174; C 0.5563 0.7600 0.7499; C 0.8933 0.9327 0.7309; C 0.8056 0.0618 0.7440; H 0.0634 0.9485 0.8423; H 0.0060 0.7362 0.8236; H 0.9506 0.8820 0.9264; H 0.8158 0.0579 0.9447; H 0.7028 0.1905 0.8638; H 0.8520 0.2585 0.8818; H 0.8785 0.9428 0.5255; H 0.9367 0.7440 0.6004; H 0.7583 0.1222 0.5443; H 0.6468 0.1705 0.6422; H 0.7542 0.4510 0.7166; H 0.6283 0.5567 0.4985; H 0.6795 0.6330 0.9033; H 0.4778 0.8057 0.5500; H 0.5079 0.8510 0.7985"}, "gas": {"Ir(C6H10)(C5H5)": {"search": "The learned potential OrbMol-v2 relaxed 16 shaken starts, with any groups turned, and no other isomer tried. DFT relaxed the shape that it has in the crystal's start, and the potential's lowest. They ended within 0.3 kJ/mol. One ring was then turned halfway to its next atom and it was relaxed again, which gained under 0.3 kJ/mol, if anything.", "ligand_atoms_at_bonding_distance": "Ir has 9 C", "dipole_D": 1.17, "symmetry_within_0.3_Å": {"symmetry_number": 1}, "lowest_modes_cm-1": "26 102 112 162 166 203 220 300 310 332 368 392", "structure_Å": "Ir -0.068 -0.024 -0.207; C 1.445 -1.488 2.277; C 2.055 1.502 1.733; C 1.272 -1.679 -0.300; C 1.791 0.861 -0.762; C -2.084 -0.871 -0.533; C -1.795 0.080 -1.578; C -2.144 -0.173 0.719; C -1.628 1.361 -0.939; C -1.863 1.206 0.468; C 1.537 -0.901 0.896; C 1.822 0.495 0.642; H 2.443 -1.816 2.619; H 0.792 -2.372 2.272; H 1.056 -0.775 3.018; H 1.477 1.287 2.643; H 1.788 2.510 1.385; H 3.124 1.521 2.013; H 1.956 -1.639 -1.155; H 0.849 -2.676 -0.135; H 2.348 0.278 -1.503; H 1.790 1.936 -0.973; H -2.256 -1.935 -0.676; H -1.739 -0.125 -2.642; H -2.356 -0.619 1.687; H -1.393 2.294 -1.445; H -1.821 1.998 1.211"}}}, "run_times": ["r²SCAN single point on a molecule, to choose its spin, in VASP (27 atoms): 99 s on 16 vCPUs (AMD EPYC).", "rev-vdW-DF2 relaxation of a crystal and its cell in VASP (108 atoms): 633 s on 16 vCPUs (AMD EPYC).", "rev-vdW-DF2 force constants of a crystal by finite differences in VASP, 4 runs (216 atoms): 2,225 to 2,708 s each on 32 vCPUs (AMD EPYC).", "phonons and free energies from the force constants, in Phonopy (108 atoms): 4 s on 4 vCPUs (AMD EPYC).", "single points on a crystal, up to r²SCAN+rVV10, in VASP (108 atoms): 342 s on 16 vCPUs (AMD EPYC).", "single points on a crystal, up to PBE0, in VASP (108 atoms): 3,358 s on 16 vCPUs (AMD EPYC).", "rev-vdW-DF2 single point on a molecule in its crystal's shape, in VASP (27 atoms): 92 s on 16 vCPUs (AMD EPYC).", "a search of a molecule's shapes, with the learned potential OrbMol-v2 (27 atoms): 39 s on 8 vCPUs (Intel Xeon).", "rev-vdW-DF2 relaxation of a molecule in VASP, 3 runs (27 atoms): 377 to 1,221 s each on 16 vCPUs (AMD EPYC).", "rev-vdW-DF2 force constants of a molecule by finite differences in VASP, 2 runs (27 atoms): 1,233 to 1,366 s each on 16 vCPUs (AMD EPYC).", "single points on a molecule, up to r²SCAN+rVV10, in VASP (27 atoms): 204 s on 16 vCPUs (AMD EPYC).", "single points on a molecule, up to PBE0, in VASP (27 atoms): 82 s on 16 vCPUs (AMD EPYC)."]}